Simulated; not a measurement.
{"formula": "Sm2Si2O7", "space_group": "P-1", "property": "relaxed structure and formation energy", "method": {"name": "r²SCAN", "program": "our DFT code", "known_error": "On compounds of trivalent lanthanides with 4f in the core in our tests, it missed measured volumes by 1.5% and five formation enthalpies by 0.1 eV per atom on average. Its competing phases and elements may have used any of our builds. Put on one zero, their energies agreed within 0.13 meV per atom in nine of ten, but about one magnetic run in fifty ended in another state."}, "notes": ["A learned potential took the relaxation's first steps, and DFT finished it. No distortion of lower symmetry was looked for, except any that an order of spins or orbitals brings, so the crystal may be unstable against one.", "The hull is built from a list of measured and predicted phases of these elements, in the same method. Most of those were relaxed by a learned potential and then loosely by DFT, which in a few left the potential's cell as it was.", "A label such as Sm1 counts that element's sites, in the structure's order.", "The formation energy is relative to rhombohedral Sm, diamond Si and O₂ molecules.", "Sm is calculated as trivalent, with its 4f electrons held in the core, so their moment and levels are left out. Its PAW file is pslibrary's, regenerated with an added f projector that was set by agreement with VASP.", "Holding 4f in the core leaves false steps in formation energy from one lanthanide to the next. In our tests against measurement, and relative to La₂O₃, the sesquioxides in plain r²SCAN are bound too weakly by 0.4 eV for each Pr, 0.25 for Nd and 0.1 for Sm, and too strongly by up to 0.1 for Tb to Er and 0.2 for Tm. Gd's and Lu's, with 4f in the valence, are 0.15 and 0.2 too weak on that scale. The steps are smaller in alloys. The energy above the hull mostly cancels these steps. A frozen 4f shell overstates the lanthanides' contraction. In our r²SCAN tests against measured cells, insulators' volumes were typically 2% too large with Pr or Nd and 1 to 2% too small with Dy to Tm, against 0.5% too large with Y, La or Lu. Sm's empty 4f level may really lie below the conduction band, and narrow the gap.", "The gap in r²SCAN is usually too narrow, unless a real 4f level lies inside it."], "values": {"formation_energy_eV_per_atom": -3.468, "energy_above_hull_meV_per_atom": 0, "band_gap_eV": 5.81, "gap_is_direct": false, "least_direct_gap_eV": 5.88, "density_g_per_cm3": 5.24, "volume_Å3_per_atom": 13.52, "magnetic_order_without_4f_moments": "none", "dimensions_of_bonding": 3, "is_polar": false, "nearest_neighbours_Å": {"Si–O": 1.61, "Sm–O": 2.23}, "neighbours": {"Sm1": "7 O at 2.30 to 2.76 Å [2 more O at 3.42 to 3.46 Å]", "Sm2": "8 O (5 at 2.29 to 2.39 and 3 at 2.68 to 3.17 Å) [2 more O at 3.74 to 3.80 Å]", "Sm3 and Sm4": "8 O at 2.23 to 2.63 Å", "Si1, Si2, Si3 and Si4": "4 O at 1.61 to 1.66 Å [SiO₄ tetrahedron, angles 101 to 115°]", "O1, O2, O3, O4 and O14": "1 Si at 1.62 to 1.66 Å and 3 Sm at 2.30 to 2.86 Å", "O5, O6, O9, O10 and O11": "1 Si at 1.61 to 1.63 Å and 2 Sm at 2.23 to 2.42 Å", "O7 and O8": "2 Si at 1.61 to 1.63 Å (135° apart)", "O12": "1 Si at 1.62 Å and 3 Sm (1 at 2.31, 1 at 2.52 and 1 at 3.17 Å)", "O13": "1 Si at 1.66 Å and 3 Sm (1 at 2.38, 1 at 2.46 and 1 at 2.54 Å)"}, "shortest_distances_of_other_pairs_Å": {"Si–Si": 2.99, "Sm–Si": 3.09, "Sm–Sm": 3.83}, "lowest_mixture_of_other_formulas": [{"formula": "Sm2SiO5", "space_group": "P2_1/c", "share_of_atoms": 0.727, "formation_energy_eV_per_atom": -3.604, "structure_is_from": "the Materials Project"}, {"formula": "SiO2", "space_group": "P3_221", "share_of_atoms": 0.273, "formation_energy_eV_per_atom": -3.021, "structure_is_from": "the Materials Project"}], "energy_above_that_mixture_meV_per_atom": -23}, "measured": ["Measured: density 5.1 g/cm³ (type F (triclinic), powder, 293 K, pycnometer).", "Measured on Sm2Si2O7 (P41): volume 12.43 Å³/atom (diffraction)."], "structure": {"cell": {"a": 5.401, "b": 8.553, "c": 12.894, "alpha": 90.55, "beta": 91.38, "gamma": 92.45}, "sites": [["Sm", "2i", 0.2292, 0.3234, 0.268], ["Sm", "2i", 0.2366, 0.7963, 0.2362], ["Sm", "2i", 0.246, 0.9026, 0.9076], ["Sm", "2i", 0.2594, 0.3958, 0.5865], ["Si", "2i", 0.2098, 0.2554, 0.9808], ["Si", "2i", 0.2167, 0.0052, 0.6787], ["Si", "2i", 0.2895, 0.5027, 0.8201], ["Si", "2i", 0.2923, 0.7464, 0.5268], ["O", "2i", 0.0066, 0.088, 0.263], ["O", "2i", 0.0079, 0.8546, 0.0811], ["O", "2i", 0.0354, 0.6489, 0.5525], ["O", "2i", 0.0384, 0.4705, 0.7469], ["O", "2i", 0.1122, 0.2672, 0.0974], ["O", "2i", 0.1114, 0.1761, 0.6593], ["O", "2i", 0.2422, 0.4305, 0.9338], ["O", "2i", 0.2918, 0.9238, 0.5704], ["O", "2i", 0.365, 0.7407, 0.4066], ["O", "2i", 0.3814, 0.6848, 0.8206], ["O", "2i", 0.4536, 0.0121, 0.7595], ["O", "2i", 0.4565, 0.1562, 0.9687], ["O", "2i", 0.4881, 0.3577, 0.4192], ["O", "2i", 0.4893, 0.5826, 0.2392]], "relaxed_in": "r²SCAN", "before_relaxation": {"source": "a calculated one from the Materials Project", "space_group": "P-1", "cell": {"a": 5.403, "b": 8.557, "c": 12.893, "alpha": 90.6, "beta": 91.39, "gamma": 92.57}, "sites": [["Sm", "2i", 0.2274, 0.3238, 0.2684], ["Sm", "2i", 0.2357, 0.7954, 0.2362], ["Sm", "2i", 0.2463, 0.9026, 0.9076], ["Sm", "2i", 0.2597, 0.3955, 0.5864], ["Si", "2i", 0.2091, 0.2563, 0.9814], ["Si", "2i", 0.2171, 0.0056, 0.6787], ["Si", "2i", 0.2904, 0.503, 0.8201], ["Si", "2i", 0.2925, 0.7463, 0.527], ["O", "2i", 0.0067, 0.0877, 0.263], ["O", "2i", 0.0084, 0.854, 0.0809], ["O", "2i", 0.0356, 0.6488, 0.5532], ["O", "2i", 0.0391, 0.4698, 0.747], ["O", "2i", 0.1099, 0.2693, 0.0977], ["O", "2i", 0.1117, 0.1761, 0.6586], ["O", "2i", 0.2436, 0.4309, 0.9338], ["O", "2i", 0.2931, 0.9234, 0.5709], ["O", "2i", 0.3641, 0.7404, 0.4066], ["O", "2i", 0.3822, 0.6852, 0.82], ["O", "2i", 0.4533, 0.0135, 0.7599], ["O", "2i", 0.4552, 0.1565, 0.97], ["O", "2i", 0.4874, 0.3576, 0.4194], ["O", "2i", 0.4885, 0.5824, 0.2392]]}}, "notes_on_the_results": {"notes": ["Through its 7 to 8 O, each Sm shares edges with 5 to 7 Sm and 1 to 3 Si, and corners with 0 to 2 Sm and 2 to 6 Si. Through their 4 O, Si1, Si3 and Si4 each share edges with 2 Sm, and corners with 4 Sm and 1 Si (Si–O–Si 135°). Through its 4 O, Si2 shares edges with 2 Sm, and corners with 3 Sm and 1 Si (Si–O–Si 135°).", "Another structure of this formula, in space group P4_1, lies 3 meV per atom below the crystal, which counts as a tie, and its volume is about 8% smaller.", "The relaxed crystal is itself among the listed phases, one from the Materials Project, and the Materials Project or the COD lists a sample in its space group.", "No moments survive from a start with parallel spins.", "The band gap is indirect, from a point near k = (−0.37, 0.5, 0.33) to Γ. The least direct gap lies at Γ. Here k is in the reciprocal axes of the conventional cell."]}, "run_times": {"relaxation_and_ground_state": ["The learned potential PET-OMat, first guess at the structure, which DFT may not use (44 atoms): 20 s on 4 vCPUs (AMD EPYC).", "Our DFT code, r²SCAN single point, 2 runs (44 atoms): 18 s (18 k-points, spin-polarised) and 22 s (60 k-points) on 16 vCPUs (AMD EPYC).", "Our DFT code, r²SCAN relaxation (44 atoms, 18 k-points, 7 steps): 21 s on 16 vCPUs (AMD EPYC).", "Our DFT code, r²SCAN single point with band energies, 3 runs (44 atoms, 18 k-points): from 13 s (bands at 15 k-points) to 29 s (bands at 71 k-points) on 16 vCPUs (AMD EPYC), summing to 58 s.", "Together these used 33 vCPU-minutes."]}}